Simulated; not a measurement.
{"formula": "RbNaMnCl6", "space_group": "P312", "property": "electric field gradients and quadrupole couplings", "method": {"name": "r²SCAN+U+rVV10 (U = 1.7 eV on Mn)", "program": "dft", "known_error": "In our tests on 74 crystals, none a known magnet or with a U, 83 quadrupole couplings lay typically 10% from the measured ones, but small ones can be far off, and in four salts with nearly degenerate d orbitals Fe's Mössbauer splittings were mostly 1.6 to 3 times too large."}, "notes": ["The gradients are for atoms at rest. Vzz is the tensor's principal value of largest size. A coupling is the size of eQVzz/h, for the isotope's tabulated quadrupole moment Q (Stone, IAEA, INDC(NDS)-0833, 2021).", "The gradients are those of the magnetic state, whose order, uneven filling of the orbitals or slight distortion can give a site a gradient or an asymmetry that the structure's symmetry forbids. Where it makes a site's atoms differ, the largest is given. An NQR line leaves out the hyperfine field of that order, which would split it.", "The remaining notes are on the crystal's structure and ground state.", "In our tests on five chlorides and bromides, the gap in r²SCAN with a U was up to 1.5 eV too narrow.", "r²SCAN+U+rVV10 can choose the wrong magnetic order, or give one to a crystal that really has none."], "caution": "The crystal's structure or ground state is in some doubt; see the notes after the results.", "values": {"sites": {"Rb": {"Vzz_1e21_V_per_m2": -2.35, "asymmetry": 0.0, "isotope": "87Rb", "quadrupole_coupling_size_MHz": 7.59, "highest_NQR_line_MHz": 3.8}, "Na": {"Vzz_1e21_V_per_m2": 0.52, "asymmetry": 0.0, "isotope": "23Na", "quadrupole_coupling_size_MHz": 1.3, "highest_NQR_line_MHz": 0.65}, "Mn": {"Vzz_1e21_V_per_m2": -0.104, "asymmetry": 0.0, "isotope": "55Mn", "quadrupole_coupling_size_MHz": 0.828, "highest_NQR_line_MHz": 0.248}, "Cl": {"Vzz_1e21_V_per_m2": 20.7, "asymmetry": 0.1, "Vzz_axis": "towards a neighbouring Mn", "isotope": "35Cl", "quadrupole_coupling_size_MHz": 40.9, "highest_NQR_line_MHz": 20.5}}}, "structure": {"cell": {"a": 6.685, "c": 6.805}, "sites": [["Rb", "1a", 0, 0, 0], ["Na", "1d", "1/3", "2/3", 0.5], ["Mn", "1f", "2/3", "1/3", 0.5], ["Cl", "6l", 0.3932, 0.0498, 0.6965]], "relaxed_in": "r²SCAN+U+rVV10 (U = 1.7 eV on Mn)", "starting_structure": "a calculated one from the Alexandria database"}, "ground_state": {"method": "r²SCAN+U+rVV10", "program": "dft", "energy_above_hull_meV_per_atom": 81, "magnetic_order": "ferromagnetic", "kind_of_order_is_decided_in_this_method": false}, "notes_on_the_results": {"notes": ["Among the atoms of Cl, Vzz lies along 6 different directions.", "By Löwdin's projections, Cl's p orbital along the axis of Vzz holds 1.62 electrons, and the two across it 1.95 each on average. These counts move charge from anions to cations, so they compare only between sites with like neighbours, and to about 0.03 electron. In our tests such counts followed large changes of a gradient, but not always those of about 10%.", "The remaining notes are on the crystal's structure and ground state.", "The magnetic order is undecided, since the lowest states are too close to rank with confidence."]}, "run_times": {"this_property": ["r²SCAN+U+rVV10 single point with electric field gradients (9 atoms, 150 k-points, spin-polarised): 93 s on 4 vCPUs (Intel Xeon).", "r²SCAN+U+rVV10 single point (9 atoms, 150 k-points, spin-polarised): 74 s on 4 vCPUs (Intel Xeon).", "Together these used 11 vCPU-minutes."]}}